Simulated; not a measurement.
{"material": "PbZrO₃/Ba₀.₅Ca₀.₅SnO₃ on YLuO₃(001)", "family": "junctions of perovskite oxides", "design": {"substrate": "YLuO3", "face": "001", "first": "PbZrO3", "second": "Ba0.5Ca0.5SnO3"}, "junction": "PbZrO₃/Ba₀.₅Ca₀.₅SnO₃ on YLuO₃(001)", "structure": "perovskite", "substrate": "YLuO₃", "face": "(001)", "method": {"program": "dft", "version": "0.2.0 for most permittivities and relaxations of superlattices", "settings": "PAW at 520 eV. Each layer is relaxed in r²SCAN as a strained bulk crystal. Its band edges are those of a dielectric-dependent hybrid, which is PBE0 with its share of exact exchange set once to the inverse of the layer's electronic permittivity in r²SCAN. r²SCAN adds the shifts from a finer k-mesh and from spin–orbit coupling. The potentials at the atoms of an r²SCAN superlattice line up the two layers, whose middles are held while the interfaces relax, and the barriers are the mean of its two interfaces'."}, "check_against_measurements": {"summary": "The barrier for holes was compared with five measured junctions (Schafranek et al., 2011; Treske et al., 2015; Baniecki et al., 2017; Kim et al., 2019; Hoffmann et al., 2026), which are too few for a verdict. Two of the five are photoemission values that their authors think 0.3 and 0.4 eV too small, and two more junctions were left out since laboratories disagree. Its mean error was 0.58 eV in a value, more than the measured values' mean size of 0.34 eV, and 0.43 eV in a change between two junctions, which beats predicting no change (0.73 eV) only through one of the five. Two barriers calculated as 1.1 eV were measured as 0.16 and 0.30 eV, and one calculated as −0.54 eV as 0.15 eV. HSE06, which hadn't been chosen beforehand, did better on the same five, with 0.37 eV in a value and 0.16 eV in a change. The barrier for electrons did worse than predicting no change, with a mean error of 1.2 eV on six junctions, whose values were derived from valence offsets and gaps, or from tunnelling fits that their authors call underestimates (Kim et al., 2017 and 2019; Cho et al., 2021). Alloys and the gaps are unchecked.", "properties": {"barrier for holes": {"bar": "missed, with too few cases, an error in a change of 0.43 eV, against a bar of 0.35 and 0.73 for predicting no change, and an error in a value of 0.58 eV, against a bar of 0.17", "least_change_taken_as_resolved": "0.75 eV"}}, "failed": {"barrier for electrons": "an error in a change of 0.83 eV, against a bar of 0.13 and 0.27 for predicting no change"}}, "warnings": "An alloy is one small ordered cell, the interfaces are undoped, and the atoms don't vibrate. Whether a layer could be grown, or would relax its strain, separate or take another structure, is untested. Each bulk layer keeps a centre of inversion, so a ferroelectric is calculated unpolarised. The superlattice's free planes can polarise. In five junctions with a titanate, barring their moves in the plane changed the r²SCAN line-up by up to 0.05 eV. Relaxed in the DFT code's r²SCAN, eleven alloys' lattice constants lay from 0.1% below to 0.8% above the interpolated ones, so an alloy's strains can be out by that much. Two B cations in equal amounts are in rock-salt order, whose gap may be far from a random alloy's. The layers share an AO plane at one interface and a BO₂ plane at the other, and the barriers are the mean of the two. Those planes leave no charge even where the cations' valences differ, so any electron gas is left out.", "definitions": "The barrier for electrons is the second layer's conduction edge less the first's, and that for holes is the first's valence edge less the second's. Of the four methods, the last is the result, and the only one that the check against measurements speaks of. The substrate only sets the lattice in the plane. Strain is positive under tension, against a lattice that in an alloy is interpolated linearly between calculated ones.", "barriers_from_the_first_layer_into_the_second_eV": {"r²SCAN": {"electrons": -1.551, "holes": 0.81}, "HSE06": {"electrons": -1.585, "holes": 1.175}, "dielectric-dependent hybrid": {"electrons": -1.409, "holes": 1.5}, "that hybrid with spin–orbit coupling": {"electrons": -1.032, "holes": 1.492}}, "calculated_alignment": "staggered (type II)", "layers": [{"material": "PbZrO₃", "is_an_ordered_model_of_an_alloy": false, "strains_along_the_cell_vectors_in_the_plane_percent": [-1.57, -1.57], "principal_strains_in_the_plane_percent": [-1.57, -1.57], "strain_along_the_growth_percent": 1.46, "mean_bonds_A": {"Zr–O": 2.099}, "mean_B_O_B_angles_degrees": {"in the plane": 155.0, "across the plane": 160.2}, "electronic_permittivity_r2scan": 5.94, "share_of_exact_exchange": 0.168, "orbitals_of_the_edges_r2scan": {"valence": {"O 2p": 0.758, "Pb 6s": 0.234}, "conduction": {"O 2s": 0.145, "O 2p": 0.09, "Zr 4s": 0.011, "Zr 5s": 0.012, "Zr 4d": 0.056, "Pb 6p": 0.684}}, "gap_eV": {"r²SCAN": 3.136, "HSE06": 3.704, "dielectric-dependent hybrid": 3.827, "that hybrid with spin–orbit coupling": 3.461}, "structure_before_relaxing_A": {"symbols": ["O", "O", "O", "O", "O", "O", "O", "O", "O", "O", "O", "O", "Zr", "Zr", "Zr", "Zr", "Pb", "Pb", "Pb", "Pb"], "cell": [[5.754, 0.0, 0.0], [0.0, 5.754, 0.0], [0.0, 0.0, 8.346056]], "positions": [[1.29465, 1.58235, -0.208664], [4.17165, 1.29465, 0.208664], [1.58235, 4.45935, -0.208664], [4.45935, 4.17165, 0.208664], [0.287683, 0.0, 2.086514], [2.589317, 2.877, 2.086514], [1.29465, 1.58235, 4.381692], [4.17165, 1.29465, 3.964364], [1.58235, 4.45935, 4.381692], [4.45935, 4.17165, 3.964364], [-0.287683, 0.0, 6.259542], [3.164683, 2.877, 6.259542], [0.0, 0.0, 0.0], [2.877, 2.877, 0.0], [0.0, 0.0, 4.173028], [2.877, 2.877, 4.173028], [2.877, 0.0, 2.086514], [0.0, 2.877, 2.086514], [2.877, 0.0, 6.259542], [0.0, 2.877, 6.259542]]}, "structure_after_relaxing_A": {"symbols": ["O", "O", "O", "O", "O", "O", "O", "O", "O", "O", "O", "O", "Zr", "Zr", "Zr", "Zr", "Pb", "Pb", "Pb", "Pb"], "cell": [[5.754, 0.0, 0.0], [0.0, 5.754, 0.0], [0.0, 0.0, 8.387794]], "positions": [[1.176101, 1.69906, 8.130165], [4.053101, 1.17794, 0.257629], [1.700899, 4.57606, 8.130165], [4.577899, 4.05494, 0.257629], [0.363065, 0.052564, 2.096948], [2.513935, 2.929564, 2.096948], [1.176101, 1.69906, 4.451526], [4.053101, 1.17794, 3.936268], [1.700899, 4.57606, 4.451526], [4.577899, 4.05494, 3.936268], [5.390935, -0.052564, 6.290845], [3.240065, 2.824436, 6.290845], [0.0, -0.0, -0.0], [2.877, 2.877, -0.0], [0.0, -0.0, 4.193897], [2.877, 2.877, 4.193897], [2.87203, -0.10049, 2.096948], [0.00497, 2.77651, 2.096948], [2.88197, 0.10049, 6.290845], [-0.00497, 2.97749, 6.290845]]}}, {"material": "Ba₀.₅Ca₀.₅SnO₃", "is_an_ordered_model_of_an_alloy": true, "strains_along_the_cell_vectors_in_the_plane_percent": [0.65, 0.65], "principal_strains_in_the_plane_percent": [0.65, 0.65], "strain_along_the_growth_percent": 0.21, "mean_bonds_A": {"Sn–O": 2.069}, "mean_B_O_B_angles_degrees": {"in the plane": 160.1, "across the plane": 156.5}, "electronic_permittivity_r2scan": 4.17, "share_of_exact_exchange": 0.24, "orbitals_of_the_edges_r2scan": {"valence": {"O 2p": 0.988, "Ba 5p": 0.01}, "conduction": {"O 2s": 0.231, "O 2p": 0.206, "Sn 5s": 0.469, "Ba 5s": 0.005, "Ba 6s": 0.047, "Ca 4s": 0.038}}, "gap_eV": {"r²SCAN": 2.395, "HSE06": 3.294, "dielectric-dependent hybrid": 3.918, "that hybrid with spin–orbit coupling": 3.921}, "structure_before_relaxing_A": {"symbols": ["O", "O", "O", "O", "O", "O", "O", "O", "O", "O", "O", "O", "Sn", "Sn", "Sn", "Sn", "Ba", "Ca", "Ba", "Ca"], "cell": [[5.754, 0.0, 0.0], [0.0, 5.754, 0.0], [0.0, 0.0, 8.054762]], "positions": [[1.29465, 1.58235, -0.201346], [4.17165, 1.29465, 0.201346], [1.58235, 4.45935, -0.201346], [4.45935, 4.17165, 0.201346], [0.287733, 0.0, 2.013691], [2.589267, 2.877, 2.013691], [1.29465, 1.58235, 4.228727], [4.17165, 1.29465, 3.826036], [1.58235, 4.45935, 4.228727], [4.45935, 4.17165, 3.826036], [-0.287733, 0.0, 6.041072], [3.164733, 2.877, 6.041072], [0.0, 0.0, 0.0], [2.877, 2.877, 0.0], [0.0, 0.0, 4.027381], [2.877, 2.877, 4.027381], [2.877, 0.0, 2.013691], [0.0, 2.877, 2.013691], [2.877, 0.0, 6.041072], [0.0, 2.877, 6.041072]]}, "structure_after_relaxing_A": {"symbols": ["O", "O", "O", "O", "O", "O", "O", "O", "O", "O", "O", "O", "Sn", "Sn", "Sn", "Sn", "Ba", "Ca", "Ba", "Ca"], "cell": [[5.754, 0.0, 0.0], [0.0, 5.754, 0.0], [0.0, 0.0, 8.103296]], "positions": [[1.212866, 1.663553, 7.73495], [4.164761, 1.289513, 0.086061], [1.589239, 4.464487, 8.017235], [4.541134, 4.090447, 0.368346], [0.224956, 0.332244, 2.025824], [2.454452, 2.744598, 2.025824], [1.212866, 1.663553, 4.419994], [4.164761, 1.289513, 3.965587], [1.589239, 4.464487, 4.137709], [4.541134, 4.090447, 3.683302], [5.529044, -0.332244, 6.077472], [3.299548, 3.009402, 6.077472], [-0.0, 0.0, 0.0], [2.877, 2.877, 0.0], [-0.0, 0.0, 4.051648], [2.877, 2.877, 4.051648], [2.91243, -0.072459, 2.025824], [0.033454, 2.745817, 2.025824], [2.84157, 0.072459, 6.077472], [-0.033454, 3.008183, 6.077472]]}}], "superlattice": {"thicknesses_A": {"Ba₀.₅Ca₀.₅SnO₃": 22.3, "PbZrO₃": 27.3}, "atoms_held": [1, 3, 6, 8, 11, 14, 17, 20, 23, 26, 29, 31, 34, 36, 39, 42, 45, 48, 51, 53, 56, 59, 63, 66, 70, 73, 76, 79, 82, 85, 89, 92, 95, 98, 102, 105, 108, 111, 115, 118], "structure_before_relaxing_A": {"symbols": ["O", "O", "O", "O", "O", "O", "O", "O", "O", "O", "O", "O", "O", "O", "O", "O", "O", "O", "O", "O", "O", "O", "O", "O", "O", "O", "O", "O", "O", "O", "O", "O", "O", "Sn", "Sn", "Sn", "Sn", "Sn", "Sn", "Sn", "Sn", "Sn", "Sn", "Sn", "Ba", "Ba", "Ba", "Ca", "Ca", "Ca", "Ba", "Ba", "Ca", "Ca", "Ca", "O", "O", "O", "O", "O", "O", "O", "O", "O", "O", "O", "O", "O", "O", "O", "O", "O", "O", "O", "O", "O", "O", "O", "O", "O", "O", "O", "O", "O", "O", "O", "O", "O", "O", "O", "O", "O", "O", "O", "Zr", "Zr", "Zr", "Zr", "Zr", "Zr", "Zr", "Zr", "Zr", "Zr", "Zr", "Zr", "Zr", "Pb", "Pb", "Pb", "Pb", "Pb", "Pb", "Pb", "Pb", "Pb", "Pb", "Pb", "Pb", "Pb"], "cell": [[5.754, 0.0, 0.0], [0.0, 5.754, 0.0], [0.0, 0.0, 49.544394]], "positions": [[1.212866, 1.663553, 49.176048], [1.212866, 1.663553, 7.73495], [1.212866, 1.663553, 15.838246], [4.164761, 1.289513, 8.189357], [4.164761, 1.289513, 16.292653], [1.589239, 4.464487, 49.458333], [1.589239, 4.464487, 8.017235], [1.589239, 4.464487, 16.120531], [4.541134, 4.090447, 8.471642], [4.541134, 4.090447, 16.574938], [0.224956, 0.332244, 2.025824], [0.224956, 0.332244, 10.12912], [0.224956, 0.332244, 18.232416], [2.454452, 2.744598, 2.025824], [2.454452, 2.744598, 10.12912], [2.454452, 2.744598, 18.232416], [1.212866, 1.663553, 4.419994], [1.212866, 1.663553, 12.52329], [1.212866, 1.663553, 20.626586], [4.164761, 1.289513, 3.965587], [4.164761, 1.289513, 12.068883], [4.164761, 1.289513, 20.172179], [1.589239, 4.464487, 4.137709], [1.589239, 4.464487, 12.241005], [1.589239, 4.464487, 20.344301], [4.541134, 4.090447, 3.683302], [4.541134, 4.090447, 11.786598], [4.541134, 4.090447, 19.889894], [5.529044, 5.421756, 6.077472], [5.529044, 5.421756, 14.180768], [3.299548, 3.009402, 6.077472], [3.299548, 3.009402, 14.180768], [3.299548, 3.009402, 22.284064], [-0.0, -0.0, 0.0], [-0.0, -0.0, 8.103296], [-0.0, -0.0, 16.206592], [2.877, 2.877, 8.103296], [2.877, 2.877, 16.206592], [-0.0, -0.0, 4.051648], [-0.0, -0.0, 12.154944], [-0.0, -0.0, 20.25824], [2.877, 2.877, 4.051648], [2.877, 2.877, 12.154944], [2.877, 2.877, 20.25824], [2.91243, 5.681541, 2.025824], [2.91243, 5.681541, 10.12912], [2.91243, 5.681541, 18.232416], [0.033454, 2.745817, 2.025824], [0.033454, 2.745817, 10.12912], [0.033454, 2.745817, 18.232416], [2.84157, 0.072459, 6.077472], [2.84157, 0.072459, 14.180768], [5.720546, 3.008183, 6.077472], [5.720546, 3.008183, 14.180768], [5.720546, 3.008183, 22.284064], [1.176101, 1.69906, 24.123384], [1.176101, 1.69906, 32.511178], [1.176101, 1.69906, 40.898972], [4.053101, 1.17794, 24.638642], [4.053101, 1.17794, 33.026436], [4.053101, 1.17794, 41.41423], [4.053101, 1.17794, 0.257629], [1.700899, 4.57606, 24.123384], [1.700899, 4.57606, 32.511178], [1.700899, 4.57606, 40.898972], [4.577899, 4.05494, 24.638642], [4.577899, 4.05494, 33.026436], [4.577899, 4.05494, 41.41423], [4.577899, 4.05494, 0.257629], [0.363065, 0.052564, 26.477961], [0.363065, 0.052564, 34.865755], [0.363065, 0.052564, 43.253549], [2.513935, 2.929564, 26.477961], [2.513935, 2.929564, 34.865755], [2.513935, 2.929564, 43.253549], [1.176101, 1.69906, 28.832539], [1.176101, 1.69906, 37.220333], [1.176101, 1.69906, 45.608127], [4.053101, 1.17794, 28.317281], [4.053101, 1.17794, 36.705075], [4.053101, 1.17794, 45.092869], [1.700899, 4.57606, 28.832539], [1.700899, 4.57606, 37.220333], [1.700899, 4.57606, 45.608127], [4.577899, 4.05494, 28.317281], [4.577899, 4.05494, 36.705075], [4.577899, 4.05494, 45.092869], [5.390935, 5.701436, 22.284064], [5.390935, 5.701436, 30.671858], [5.390935, 5.701436, 39.059652], [5.390935, 5.701436, 47.447446], [3.240065, 2.824436, 30.671858], [3.240065, 2.824436, 39.059652], [3.240065, 2.824436, 47.447446], [-0.0, -0.0, 24.381013], [-0.0, -0.0, 32.768807], [-0.0, -0.0, 41.156601], [2.877, 2.877, 24.381013], [2.877, 2.877, 32.768807], [2.877, 2.877, 41.156601], [2.877, 2.877, 0.0], [-0.0, -0.0, 28.57491], [-0.0, -0.0, 36.962704], [-0.0, -0.0, 45.350498], [2.877, 2.877, 28.57491], [2.877, 2.877, 36.962704], [2.877, 2.877, 45.350498], [2.87203, 5.65351, 26.477961], [2.87203, 5.65351, 34.865755], [2.87203, 5.65351, 43.253549], [0.00497, 2.77651, 26.477961], [0.00497, 2.77651, 34.865755], [0.00497, 2.77651, 43.253549], [2.88197, 0.10049, 22.284064], [2.88197, 0.10049, 30.671858], [2.88197, 0.10049, 39.059652], [2.88197, 0.10049, 47.447446], [5.74903, 2.97749, 30.671858], [5.74903, 2.97749, 39.059652], [5.74903, 2.97749, 47.447446]]}, "structure_after_relaxing_A": {"symbols": ["O", "O", "O", "O", "O", "O", "O", "O", "O", "O", "O", "O", "O", "O", "O", "O", "O", "O", "O", "O", "O", "O", "O", "O", "O", "O", "O", "O", "O", "O", "O", "O", "O", "Sn", "Sn", "Sn", "Sn", "Sn", "Sn", "Sn", "Sn", "Sn", "Sn", "Sn", "Ba", "Ba", "Ba", "Ca", "Ca", "Ca", "Ba", "Ba", "Ca", "Ca", "Ca", "O", "O", "O", "O", "O", "O", "O", "O", "O", "O", "O", "O", "O", "O", "O", "O", "O", "O", "O", "O", "O", "O", "O", "O", "O", "O", "O", "O", "O", "O", "O", "O", "O", "O", "O", "O", "O", "O", "O", "Zr", "Zr", "Zr", "Zr", "Zr", "Zr", "Zr", "Zr", "Zr", "Zr", "Zr", "Zr", "Zr", "Pb", "Pb", "Pb", "Pb", "Pb", "Pb", "Pb", "Pb", "Pb", "Pb", "Pb", "Pb", "Pb"], "cell": [[5.754, 0.0, 0.0], [0.0, 5.754, 0.0], [0.0, 0.0, 49.544394]], "positions": [[1.258657, 1.597142, 49.277494], [1.212866, 1.663553, 7.73495], [1.205159, 1.660089, 15.855593], [4.164761, 1.289513, 8.189357], [4.165669, 1.287727, 16.34375], [1.648603, 4.518494, 49.350077], [1.589239, 4.464487, 8.017235], [1.591341, 4.460746, 16.098524], [4.541134, 4.090447, 8.471642], [4.537517, 4.081861, 16.570929], [0.22692, 0.30945, 2.027933], [0.224956, 0.332244, 10.12912], [0.257653, 0.283911, 18.247413], [2.485113, 2.783003, 2.03677], [2.454452, 2.744598, 10.12912], [2.426341, 2.792909, 18.257925], [1.192801, 1.679518, 4.410806], [1.212866, 1.663553, 12.52329], [1.21734, 1.665518, 20.631479], [4.159605, 1.291131, 3.945257], [4.164761, 1.289513, 12.068883], [4.167236, 1.270921, 20.131027], [1.593341, 4.475953, 4.141024], [1.589239, 4.464487, 12.241005], [1.641625, 4.490826, 20.530575], [4.542504, 4.087687, 3.704221], [4.541134, 4.090447, 11.786598], [4.600284, 4.047202, 19.881915], [5.525974, 5.427219, 6.079132], [5.529044, 5.421756, 14.180768], [3.297389, 3.003858, 6.080067], [3.299548, 3.009402, 14.180768], [3.345119, 2.994531, 22.288233], [0.007051, -0.026616, -0.031726], [0.0, 0.0, 8.103296], [0.000276, -0.015389, 16.216004], [2.877, 2.877, 8.103296], [2.869087, 2.873329, 16.218226], [-0.002857, -0.003145, 4.0494], [0.0, 0.0, 12.154944], [0.00597, -0.00223, 20.285761], [2.872029, 2.881837, 4.057276], [2.877, 2.877, 12.154944], [2.899942, 2.859142, 20.288664], [2.91784, 5.678909, 2.000287], [2.91243, 5.681541, 10.12912], [2.913825, 5.655085, 18.267139], [0.043359, 2.715456, 2.108262], [0.033454, 2.745817, 10.12912], [0.004657, 2.695509, 18.207864], [2.839865, 0.076774, 6.073158], [2.84157, 0.072459, 14.180768], [5.715806, 3.012878, 6.086336], [5.720546, 3.008183, 14.180768], [5.742204, 3.061558, 22.20025], [1.11649, 1.763365, 23.938296], [1.176101, 1.69906, 32.511178], [1.183623, 1.695012, 40.893088], [4.026881, 1.165724, 24.583081], [4.053101, 1.17794, 33.026436], [4.064322, 1.182655, 41.400059], [4.18551, 1.26318, 0.041453], [1.706663, 4.595925, 24.148422], [1.700899, 4.57606, 32.511178], [1.713123, 4.581654, 40.918746], [4.582262, 4.057702, 24.623583], [4.577899, 4.05494, 33.026436], [4.586923, 4.048447, 41.41136], [4.594653, 4.071155, 0.372376], [0.37047, 0.050887, 26.444818], [0.363065, 0.052564, 34.865755], [0.360566, 0.048867, 43.25637], [2.525496, 2.925437, 26.443012], [2.513935, 2.929564, 34.865755], [2.529909, 2.948718, 43.252549], [1.190071, 1.69138, 28.835411], [1.176101, 1.69906, 37.220333], [1.170813, 1.701477, 45.617356], [4.06175, 1.18406, 28.319742], [4.053101, 1.17794, 36.705075], [4.060523, 1.172189, 45.179464], [1.706243, 4.57887, 28.799491], [1.700899, 4.57606, 37.220333], [1.741998, 4.606196, 45.514531], [4.57821, 4.062284, 28.274147], [4.577899, 4.05494, 36.705075], [4.587844, 4.044263, 45.066556], [5.419275, 5.47936, 22.28814], [5.399635, 5.674279, 30.659231], [5.390935, 5.701436, 39.059652], [5.466337, 5.55678, 47.452255], [3.24035, 2.860978, 30.660443], [3.240065, 2.824436, 39.059652], [3.189024, 3.074343, 47.432362], [0.001738, 0.03003, 24.353495], [0.0, 0.0, 32.768807], [-0.004973, 0.000295, 41.155975], [2.861569, 2.865604, 24.334702], [2.877, 2.877, 32.768807], [2.880903, 2.865294, 41.149375], [2.895996, 2.8425, -0.031141], [0.002448, 0.016316, 28.554734], [0.0, 0.0, 36.962704], [-0.001304, -0.021747, 45.352226], [2.872425, 2.867372, 28.555141], [2.877, 2.877, 36.962704], [2.870647, 2.843529, 45.343049], [2.871129, 5.611174, 26.458242], [2.87203, 5.65351, 34.865755], [2.835943, 5.587012, 43.262006], [-0.031758, 2.851927, 26.430586], [0.00497, 2.77651, 34.865755], [-0.004342, 2.779193, 43.251152], [2.863155, 0.022891, 22.315304], [2.876157, 0.074141, 30.653603], [2.88197, 0.10049, 39.059652], [2.860079, -0.088021, 47.41477], [5.741399, 2.991459, 30.665355], [5.74903, 2.97749, 39.059652], [5.728192, 2.924436, 47.505714]]}}, "run_times": ["r²SCAN relaxation of a strained layer in the DFT code, 4 runs (20 atoms): 52 to 124 s each on 16 vCPUs (Intel Xeon).", "r²SCAN bands and permittivity of a strained layer in the DFT code, 2 runs (20 atoms): 61 to 155 s each on 16 vCPUs (AMD EPYC, Intel Xeon).", "r²SCAN, HSE06, dielectric-dependent hybrid and spin–orbit levels of a strained layer in the DFT code, 2 runs (20 atoms): 232 to 314 s each on 16 vCPUs (Intel Xeon).", "r²SCAN relaxation of the superlattice (120 atoms): 764 s on 16 vCPUs (Intel Xeon)."]}